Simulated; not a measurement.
{"property": "core-level binding energies and their shifts (XPS)", "surface": "dried amorphous SiO₂, with strained, exposed Si and 1.4 free OH per nm²", "species": "HfBr4 (hafnium tetrabromide), adsorbed whole. Its Hf is bonded to 1 O of the surface. It accepts 1 hydrogen bond.", "structure_from": "r²SCAN+rVV10 in our DFT code relaxed it, after a search with a learned potential. It's the lowest structure found in which the adsorbate stays whole, but the search also met a lower product of a reaction. In that functional it lies at -1.20 eV from the clean slab and the free adsorbate.", "series": ["Core levels after adsorption of compounds of Hf on dried amorphous SiO₂, with strained, exposed Si and 1.4 free OH per nm², changing the ligands", "Core levels after adsorption of HfBr4 on amorphous SiO₂, changing how the surface is ended"], "slab": "The slab was cut from a glass that the learned potential PET-MAD-S 1.6 quenched from the melt, and that r²SCAN+rVV10 relaxed to zero stress. Its lower part is held, and the cut bonds there are capped with H or OH. That potential chose which silanols to condense, and annealed the top, and r²SCAN+rVV10 then chose among several forms. Here its cell has 58 O, 29 Si, 8 H, Hf and 4 Br in all, on 1.45 nm², which makes 0.69 of the added species per nm². This is one patch of 1.5 nm² of one glass, whose sites differ from each other and from other patches'. It has strained small rings, and hollows about 5 Å deep. Its two silanols are a vicinal pair, with no hydrogen bond. One top Si is strongly flattened, and may be unusually reactive. The clean face is metastable, as a rearranged form of a slab of 95 atoms lies about 2.4 eV lower in r²SCAN+rVV10.", "definition": "A binding energy is the energy that takes one electron out of that atom's core shell, with the other electrons relaxed and the nuclei held, as in the main line of an X-ray photoelectron spectrum (XPS). It counts from the clean face's vacuum level, with the substrate's own lines held where they are on the clean face, as spectra are aligned in practice. A measured spectrum counts from the sample's Fermi level, and so lies several eV lower, so it's the distances between the lines here, the substrate's included, that compare with one. A shift is this line less the other, so that a positive one is a higher binding energy. Its initial-state part is the change in the depth of the shell's Kohn–Sham level without a hole, and its final-state part is the rest, which is negative where the hole is better screened. Satellites, multiplets and vibrations are left out.", "method": "Plane-wave PAW DFT in VASP 6.6.1, in r²SCAN, HSE06 and PBEsol, all on that one structure, with a cutoff of 450 eV, real-space projectors, Gaussian smearing of 0.05 eV, the Γ point, and the Coulomb kernel cut off across the vacuum. The PAW files are O, Si_GW, H, Hf_sv_GW and Br_GW. Each energy is the difference of two self-consistent total energies, with and without the hole (ΔSCF). The hole is spherical and has no spin, and the rest of the core is frozen. The runs have no spin. The electron leaves the slab. Our own classical correction turns the thin slab, with a hole in every cell, into a thick solid with one hole. It treats the hole as a charge in a layered dielectric (after Komsa and Pasquarello, Phys. Rev. Lett. 110, 095505, 2013), whose permittivity is the slab's own answer to a field in r²SCAN. With a hole the bands' fillings are held, with few or no empty bands, so VASP's warnings of too few bands and of their order are expected. The energy is minimised until a step gains under 3 meV, or for at most 16 steps (twice, if those still gain over 30), in PBEsol from the ground state's orbitals, and then in each other functional from the last one's. That aims at the state which grows out of the ground state, though where the hole pulls an empty level down, electrons can drift into it. Charges are Bader's, from critic2, and count the hole's own. They're only a rough guide to a shift, since a hole makes its atom's basin swell, and the border between two atoms of one element moves easily. So a species' gain of Bader electrons overstates what the hole draws from the slab, most of all where its atom is bonded to the surface. A bond here is a distance within about 0.4 Å of the sum of two covalent radii.", "scale": "The calculation gives only differences, so each functional is made to match one measured line of each element, which no shift depends on: Hf 4f7/2 at 14.2 eV from the Fermi level in hafnium (as given by the X-Ray Data Booklet), with HSE06 made to match r²SCAN on HfCl4 gas instead; Br 3d5/2 at 77.36 eV in HBr gas (as given by Beach, 1985); O 1s at 539.9 eV in H2O gas (as given by Ozaki et al., 2016); Si 2p3/2 at 107.1 eV in SiH4 gas (our estimate from the 107.3 eV that Ozaki et al., 2016 give for Si 2p, which we take for the doublet's centre). ", "known_errors": "Our lab check was on OH, water and small molecules on oxides, half of them on TiO₂. r²SCAN missed 14 measured shifts between two lines of one element in one sample by 0.30 eV on average, or 11% of their mean size (HSE06 by 0.31 eV and PBEsol by 0.29 eV), and by 1.1 at most, and had the right sign in 14 of the 14 of 0.2 eV or more. It missed 4 distances between lines of unlike elements by 0.34 eV on average, or 0.16% (HSE06 by 0.26 eV and PBEsol by 0.53 eV), and by 0.5 at most. That met our own marks. It had no case like this one, with such a species on this sort of substrate, so these values' errors may be larger. A transition metal's own line in a compound is less sure: r²SCAN missed 6 measured shifts of Ti, Cr, Fe and Co between gases by 0.45 eV on average, or 18% (HSE06 by 0.30 eV). The scale of Hf is set in a metallic crystal, and carries over to other materials less well. On such scales r²SCAN's binding energies of gases were off from measurements by -0.1 to +0.1 eV for Sn, -1.2 to -0.3 eV for Ti, -1.1 to -0.3 eV for Cr, +0.3 to +0.4 eV for Fe and +0.2 to +0.9 eV for Co (at most 0.3%), and no other element was tested. A distance between such a line and another element's has that error too, and shifts between like compounds should be surer. On the molecules by which we chose the PAW files, r²SCAN's shifts differed on average from those of all-electron PySCF, whose whole core relaxes, by 0.04 eV for Hf (2%; 3 molecules; 0.25 eV in the final-state part alone), 0.08 eV for Br (3%; 4 molecules; 0.01 eV in the final-state part alone), 0.03 eV for O (2%; 8 molecules; 0.05 eV in the final-state part alone) and 0.18 eV for Si (7%; 6 molecules; 0.11 eV in the final-state part alone). In tests on a few insulators and semiconductors, a line moved by 0.03 eV on average and 0.16 at most with the holes twice as far apart, at the same coverage (21 holes, in PBEsol); by 0.03 eV on average and 0.10 at most with a thicker slab (9 holes, in PBEsol); by 0.01 eV on average and 0.08 at most with a finer k-mesh (15 holes, in PBEsol); by 0.03 eV on average and 0.13 at most with a cutoff of 600 eV and exact projectors (9 holes, in r²SCAN). Between our thin slabs of one compound, the distance of the substrate's own lines from each other varies by up to about 0.4 eV (0.7 in SrTiO₃). No shift of a surface species from a free molecule was checked against measurements, and such a one also has the error of the face's vacuum level. The lines are for this coverage, and include the field of the species in the other cells. In three PBEsol tests outside metals, a quarter of the coverage moved a line by 0.14 to 0.37 eV, or 14 to 27% of the species' change to the vacuum level. A line also depends on its structure: bonds 0.02 Å shorter moved one molecule's Hf 4f by 0.22 eV.", "substrate": {"about": "Its own lines are of a hole on one atom near the clean slab's middle, which is only 5 Å under its outermost atoms, moved by their initial-state shifts to the mean of that element's atoms there.", "binding_energy_eV": {"Si 2p3/2": {"r²SCAN": 108.81, "HSE06": 108.85, "PBEsol": 108.57}, "O 1s": {"r²SCAN": 538.17, "HSE06": 538.16, "PBEsol": 538.18}}, "standard_deviation_of_those_atoms'_levels_in_r²SCAN_eV": {"Si": 0.18, "O": 0.16}, "electronic_permittivity_in_the_slab's_middle_in_r²SCAN": 2.3, "change_of_the_vacuum_level_from_the_clean_face's_in_r²SCAN_eV": 0.21}, "lines": [{"line": "Hf 4f7/2", "atom": "Hf1", "which_is": "Hf in HfBr4, bonded to 4 Br, and to O of the surface", "atoms_like_it_with_itself": 1, "bond_lengths_ang": {"Br": [2.46, 2.48, 2.51, 2.52], "surface O": [2.29]}, "height_over_the_clean_face's_outermost_heavy_atom_ang": 0.7, "binding_energy_eV": {"r²SCAN": 23.21, "HSE06": 23.22, "PBEsol": 22.78}, "shifts": [{"from": "free HfBr4's Hf bonded to 4 Br", "eV": {"r²SCAN": -0.67, "HSE06": -0.66, "PBEsol": -0.72}, "initial-state_part_in_r²SCAN_eV": 0.0, "final-state_part_in_r²SCAN_eV": -0.67}], "in_r²SCAN": {"bader_charge_without_and_with_the_hole_e": [2.25, 2.16], "species'_gain_of_bader_electrons_with_the_hole": 0.11, "correction_for_the_hole's_images_already_included_eV": 2.41}}, {"line": "Br 3d5/2", "atom": "Br2", "which_is": "Br in HfBr4, bonded to Hf", "atoms_like_it_with_itself": 4, "bond_lengths_ang": {"Hf": [2.52]}, "height_over_the_clean_face's_outermost_heavy_atom_ang": 1.0, "binding_energy_eV": {"r²SCAN": 75.12, "HSE06": 75.14, "PBEsol": 75.11}, "shifts": [{"from": "free HfBr4's Br bonded to Hf", "eV": {"r²SCAN": -1.06, "HSE06": -1.06, "PBEsol": -1.07}, "initial-state_part_in_r²SCAN_eV": -0.39, "final-state_part_in_r²SCAN_eV": -0.67}], "in_r²SCAN": {"bader_charge_without_and_with_the_hole_e": [-0.58, 0.12], "species'_gain_of_bader_electrons_with_the_hole": 0.08, "range_of_the_like_atoms'_initial-state_shifts_from_this_one_eV": [-0.06, 0.12], "correction_for_the_hole's_images_already_included_eV": 2.41}}, {"line": "O 1s", "atom": "O3", "which_is": "surface O bonded to H and Si, and to Hf of the species", "atoms_like_it_with_itself": 1, "bond_lengths_ang": {"H": [0.97], "Si": [1.68], "species Hf": [2.29]}, "height_over_the_clean_face's_outermost_heavy_atom_ang": -0.3, "binding_energy_eV": {"r²SCAN": 539.56, "HSE06": 539.56, "PBEsol": 539.46}, "shifts": [{"from": "the substrate's own line", "eV": {"r²SCAN": 1.39, "HSE06": 1.4, "PBEsol": 1.28}, "initial-state_part_in_r²SCAN_eV": 1.37, "final-state_part_in_r²SCAN_eV": 0.02}], "in_r²SCAN": {"bader_charge_without_and_with_the_hole_e": [-1.47, null], "correction_for_the_hole's_images_already_included_eV": 2.31}}], "agreement_of_the_functionals": {"shifts_whose_sign_they_agree_on": 3, "shifts_whose_sign_they_disagree_on": 0, "their_mean_span": "0.06 eV, or 6% of the shifts' mean size"}, "clean_face's_top_atoms'_binding_energies_in_r²SCAN_eV": ["O bonded to H and Si, 0.3 Å deep: 538.64", "O bonded to 2 Si, 1.6 Å deep: 537.91"], "structure": {"about": "In Å, with z along the outward normal. The atoms with lines are numbered, and the rest of the species and the slab's nearest atoms follow.", "cell_ang": [[12.048, 0.0, 0.0], [-0.184, 12.041, 0.0], [0.0, 0.0, 23.0]], "atoms": ["Hf1 0.00 0.00 0.00", "Br2 0.45 2.45 0.37", "O3 2.07 0.28 -0.93", "Br -0.52 -1.19 -2.12", "Br 0.93 -1.50 1.71", "Br -2.36 0.18 0.82", "H 2.34 1.20 -0.77", "Si 3.12 -0.68 -1.82", "H -4.36 -0.96 -0.25", "O 2.70 -2.16 -1.28", "O 4.59 -0.11 -1.44", "O 2.86 -0.41 -3.40", "O -0.37 4.89 -1.70", "O 1.24 1.56 -4.03", "O -3.44 -1.68 -3.88", "O -1.12 0.82 -4.89", "O -5.22 -1.12 -0.66", "O 2.03 -3.35 -3.35", "O -3.27 0.99 -2.85"]}, "run_times": ["the ground state of a slab in VASP, in PBEsol and then r²SCAN and then HSE06, with its answer to a field (100 atoms): 998 s on 16 vCPUs (AMD EPYC).", "a core hole of a slab in VASP, in PBEsol and then r²SCAN and then HSE06, 3 runs (100 atoms): 547 to 626 s each on 16 vCPUs (AMD EPYC)."]}